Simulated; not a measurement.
{"formula": "Pb4V2O4(Se2O5)(SeO3)4", "space_group": "Fdd2", "property": "an insulator's band gap by Slater's half-occupation idea, a semilocal stand-in for GW", "method": {"name": "the DFT-1/2 method, starting from the crystal as relaxed in r²SCAN", "program": "VASP 6.6.1; Quantum ESPRESSO 7.5 for the free atoms' tabulated potentials", "run_in": "PBEsol-1/2", "in_general": "Ferreira, Marques and Teles's method (2008) adds to PBEsol the change in an atom's potential on losing half an electron, cut off to give the widest gap. It is self-consistent, without spin–orbit coupling. Against Tran and Blaha's measured gaps (2017), ours average 0.3 eV too wide for 32 semiconductors (at worst 1.0), and too narrow for five wide-gap oxides (0.5), seven wide-gap halides (1.0), and copper(I) oxide and halides (0.9). Quantum ESPRESSO's atomic code gives that change in the potential, and VASP the levels. Our own scripts trim the change, add it to the PAW data, choose the shells and radii, and find the band edges.", "caveats": ["Its base functional and its rule for d shells were kept here partly because the alternatives overshot measured gaps further, and this crystal may have been among those compared."]}, "caution": "Some of these results are doubtful; see the notes after them.", "values": {"band_gap_in_PBEsol-1/2_in_eV": 2.69, "excess_of_the_least_direct_gap_over_the_band_gap_in_PBEsol-1/2_in_eV": 0}, "structure": {"cell": {"a": 12.318, "b": 25.007, "c": 13.1}, "sites": [["Pb", "16b", 0.1047, 0.2106, 0], ["Pb", "16b", 0.1172, 0.1306, 0.7175], ["V", "16b", 0.11, 0.1324, 0.2564], ["Se", "16b", 0.0972, 0.0599, 0.9587], ["Se", "16b", 0.1075, 0.4495, 0.7252], ["Se", "16b", 0.1188, 0.0292, 0.5074], ["O", "8a", 0, 0, 0.4443], ["O", "16b", 0.0146, 0.4268, 0.5337], ["O", "16b", 0.0281, 0.404, 0.7908], ["O", "16b", 0.0458, 0.208, 0.5627], ["O", "16b", 0.046, 0.0582, 0.8387], ["O", "16b", 0.0598, 0.0564, 0.6112], ["O", "16b", 0.0636, 0.1671, 0.1602], ["O", "16b", 0.0692, 0.2251, 0.8038], ["O", "16b", 0.0723, 0.1563, 0.3949], ["O", "16b", 0.0737, 0.3296, 0.4644], ["O", "16b", 0.0858, 0.3698, 0.205]], "relaxed_in": "r²SCAN", "starting_structure": "a measured one from the Crystallography Open Database"}, "notes_on_the_results": {"notes": ["Band gap in PBEsol-1/2, by VASP, on the structure that r²SCAN gave: 2.69 eV, direct, at Γ.", "In plain PBEsol, the valence top's projection on the atoms' orbitals is 72% O p and 10% Pb s. Pb 6s held at least a quarter of the top at a later stage, once another shell had been corrected. Half an electron was taken from each of O 2p and Pb 6s.", "The radii were scanned on a coarser k-mesh, where plain PBEsol gives a gap of 2.31 eV. Each shell was scanned with the other kept shells corrected. With O 2p's potential cut off at 1.05, 1.23 and 1.44 Å, the gap is 2.65, 2.69 and 2.66 eV, against 2.38 without it, so 1.25 Å was taken, at the peak of a curve through those. With Pb 6s's potential cut off at 1.29, 1.51 and 1.76 Å, the gap is 2.67, 2.69 and 2.67 eV, against 2.51 without it, so 1.52 Å was taken, at the peak of a curve through those.", "With the correction, Se 4p holds 12% of the top on that mesh, short of the quarter from which a shell is corrected. Correcting it too, with a quarter of an electron from each bonded shell, would give 3.05 eV there, in place of 2.69. That threshold is only a convention, and a like crystal may fall on its other side.", "With the correction, the projection is 68% O p and 11% Se p at the valence top, and 79% V d and 14% O p at the conduction bottom.", "Band gap in r²SCAN itself, by our DFT code in the ground state: 2.55 eV, indirect, from Γ to a point near k = (0.6, 0, 0). Here k is in the reciprocal axes of the conventional cell."]}, "run_times": {"this_calculation": ["VASP, PBEsol-1/2 ground state and band-edge search, with the coarser runs that choose the correction (66 atoms, 9 k-points): 2.2 h on 60 vCPUs (AMD EPYC)."]}}